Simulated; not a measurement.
{"material": "Pm-3n Mo₃Ge(111) on Pbcn W₂C(101)", "family": "joints between two conductors", "design": {"substrate": "W2C", "film": "Mo3Ge", "fit": 1}, "method": "One abrupt interface between two stoichiometric slabs in vacuum, at 0 K, with the film strained to the substrate. Indices are on the axes of each space group's standard setting. Each crystal was relaxed beforehand in r²SCAN+rVV10 in VASP. The learned potential PET-MAD ranked its faces and endings, and with D3 chose the arrangement, and but for magnetic metals and some other magnets set the film's thinning and inner displacements and each slab's far face, which DFT holds as they are. r²SCAN+rVV10 in our DFT code (PAW, 480 eV, dipole correction) relaxed up to 6 Å on each side of the interface, and the same atoms of each slab alone, for up to three pairs of endings. The values are those of the pair with the highest work of separation less the cost of its two cuts, which is the potential's less what the bare slabs gain in DFT.", "check_against_measurements": {"summary": "The works were compared with published values for 30 pairs. The 6 pairs of solid elements, whose values rest on estimated surface energies, were 0.27 J/m² off (root mean square), but the 24 of a metal on a carbide, nitride or boride, mostly measured as liquid drops and then raised by 28% (the median by which the solid metals' calculated surface energies exceed their liquids' measured surface tensions), were 1.3 J/m² too high on average, and their differences hardly beat predicting none (1.15 against 1.26 J/m²). The work functions of 41 faces, nearly all of elements, were 0.31 eV off, and 0.11 eV too low on average. Works between other compounds, and the distance, are unchecked. About a fifth of the library was added after this comparison: most of its magnets, ordered alloys and semimetals, every crystal of over 24 atoms, and those with Pr, Nd or a noble gas.", "properties": {"work of separation": {"bar": "missed, with an error in a change of 1.18 J/m², against a bar of 0.45 and 1.44 for predicting no change", "least_change_taken_as_resolved": "1.45 J/m²"}, "contact potential": {"bar": "missed, with an error in a change of 0.41 eV, against a bar of 0.30 and 0.82 for predicting no change", "least_change_taken_as_resolved": "0.45 eV"}}}, "warnings": ["Nothing tests how far the two crystals would react in time, or whether this interface could be grown. Other faces, endings or oxygen contents can give very different values."], "substrate": {"formula": "W2C", "space_group": "Pbcn", "lattice_lengths_A": [4.705, 6.063, 5.194], "face": "(101)", "cells_in_the_ending": 1, "outer_planes_before_relaxing": "W, W₂ at 1.2 Å, WC₂ at 1.5 Å, W at 1.7 Å (the cut goes through a plane of W₂, and leaves it partly filled, with W)", "on_the_relaxed_bare_face": "each element's outermost atom lies at a depth of 0.0 Å for W and 0.7 Å for C", "bare_work_function_eV": 4.28}, "film": {"formula": "Mo3Ge", "space_group": "Pm-3n", "lattice_lengths_A": [4.932, 4.932, 4.932], "face": "(111)", "cells_in_the_ending": 1, "outer_planes_before_relaxing": "Mo₃, Ge at 0.7 Å, Mo₃ at 1.4 Å, Ge at 2.1 Å", "on_the_relaxed_bare_face": "each element's outermost atom lies at a depth of 0.0 Å for Mo and 0.5 Å for Ge", "note": "The lattice lengths are the unstrained crystal's, and the bare levels the strained film's.", "bare_work_function_eV": 4.01}, "fit": "2 cells of Mo₃Ge(111) on 2 of W₂C(101), with [10-1] along [10-1], in 85.0 Å² and 156 atoms; the film is strained by +0.5% and +0.4% in the plane and −0.3% along its normal", "values": {"work_of_separation_J_per_m2": 5.4, "shortest_distance_across_A": 2.1, "contact_potential_eV": -0.27}, "standard_errors": {"work_of_separation_J_per_m2": 0.1, "contact_potential_eV": 0.13, "shortest_distance_across_A": 0.03}, "definitions": {"work_of_separation_J_per_m2": "The energy to part the interface into two relaxed slabs, with the film still strained.", "shortest_distance_across_A": "The shortest distance between an atom of the substrate and one of the film.", "contact_potential_eV": "The film's work function less the substrate's, on the bare faces that join.", "standard_errors": "Rough allowances for tied endings, a field in a slab, charge in r²SCAN's bands or a semimetal's gap on the k-mesh. They aren't statistical, and leave out the method's own error."}, "search": ["the learned potential PET-MAD, with D3's dispersion, relaxed 120 placings of 6 pairs of endings, and has a work of separation of 5.50 J/m² for this one", "W₂C ends, before relaxing and in one cell of its face, in W, W₂ at 1.2 Å, WC₂ at 1.5 Å, W at 1.7 Å (the cut goes through a plane of W₂, and leaves it partly filled, with W)", "Mo₃Ge ends, before relaxing and in one cell of its face, in Mo₃, Ge at 0.7 Å, Mo₃ at 1.4 Å, Ge at 2.1 Å"], "other_endings": ["in the same DFT with W₂C ending in W₂, WC₂ at 0.4 Å, W at 0.6 Å, W₂ at 1.8 Å, which ranks 0.11 J/m² behind: contact potential −0.53 eV and work of separation 5.19 J/m², with a bare work function of 4.54 eV for W₂C and Mo–C nearest across (its joined cell's furthest atom, of Mo, moved 0.97 Å)", "in the same DFT with W₂C ending in WC₂, W₂ at 0.5 Å, W₂ at 1.7 Å, WC₂ at 2.1 Å (the cut goes through a plane of W₂C₂, and leaves it partly filled, with WC₂), which ranks 0.47 J/m² behind: contact potential −0.56 eV and work of separation 4.92 J/m², with a bare work function of 4.57 eV for W₂C and Mo–C nearest across (its joined cell's furthest atom, of Mo, moved 1.16 Å)", "another pair of endings ties with the first, in this ranking or in the potential's alone, so its values could have come first"], "bonding": "shortest distance across 2.10 Å (Mo–C, the film's atom first); contacts within 1.17 times their covalent radii and 0.7 Å of both atoms' shortest: Mo–C 4.7 per nm² at 2.10–2.38 Å, Mo–W 22.4 per nm² at 2.43–3.66 Å, Ge–W 4.7 per nm² at 2.64–2.91 Å", "structure": {"cell_A": [[0.0, 7.008, 0.0], [-12.126, 0.0, 0.0], [0.0, 0.0, 38.4]], "symbols": "W C C W W W W C C W W W W C C W W W W C C W W W W C C W W W W C C W W W W C C W W W W C C W W W W C C W W W W C C W W W W C C W W W W C C W W W W C C W W W W C C W W W Ge Mo Mo Mo Ge Mo Mo Mo Ge Mo Mo Mo Ge Mo Mo Mo Ge Mo Mo Mo Ge Mo Mo Mo Ge Mo Mo Mo Ge Mo Mo Mo Ge Mo Mo Mo Ge Mo Mo Mo Ge Mo Mo Mo Ge Mo Mo Mo Ge Mo Mo Mo Ge Mo Mo Mo Ge Mo Mo Mo Ge Mo Mo Mo Ge Mo Mo Mo Ge Mo Mo Mo", "substrate_atoms": 84, "positions_from_the_learned_potential_A": [[-5.25, 2.89, 7.17], [-3.91, 1.39, 6.95], [-5.39, 4.93, 7.1], [-5.3, 6.92, 7.5], [-2.47, 0.17, 7.66], [-3.73, 4.92, 8.56], [-0.76, 4.83, 8.69], [-2.27, 3.45, 8.76], [-0.75, 6.94, 8.89], [-0.74, 2.06, 9.07], [-3.76, 2.04, 9.11], [-2.27, 6.78, 10.32], [-5.29, 6.78, 10.37], [-3.77, 5.33, 10.61], [-5.32, 1.85, 10.6], [-5.33, 3.93, 10.87], [-2.29, 3.88, 10.94], [-3.78, 1.73, 12.06], [-0.74, 1.69, 12.11], [-2.3, 0.27, 12.37], [-0.73, 3.78, 12.37], [-0.74, 5.86, 12.63], [-3.78, 5.82, 12.67], [-2.27, 3.63, 13.79], [-5.32, 3.61, 13.85], [-3.78, 2.18, 14.11], [-5.34, 5.72, 14.1], [-5.34, 0.8, 14.42], [-2.28, 0.74, 14.39], [-3.77, 5.55, 15.46], [-0.73, 5.5, 15.57], [-2.31, 4.1, 15.82], [-0.71, 0.63, 15.77], [-0.8, 2.71, 16.22], [-3.83, 2.65, 16.16], [-2.23, 0.23, 17.13], [-5.27, 0.45, 17.45], [-3.81, 6.01, 17.62], [-5.23, 2.49, 17.84], [-5.32, 4.59, 17.57], [-2.36, 4.54, 17.87], [-3.04, 1.96, 18.67], [-11.32, 2.89, 7.17], [-9.98, 1.39, 6.95], [-11.45, 4.93, 7.1], [-11.37, 6.92, 7.5], [-8.53, 0.17, 7.66], [-9.8, 4.92, 8.56], [-6.82, 4.83, 8.69], [-8.33, 3.45, 8.76], [-6.81, 6.94, 8.89], [-6.81, 2.06, 9.07], [-9.82, 2.04, 9.11], [-8.33, 6.78, 10.32], [-11.36, 6.78, 10.37], [-9.84, 5.33, 10.61], [-11.38, 1.85, 10.6], [-11.39, 3.93, 10.87], [-8.35, 3.88, 10.94], [-9.84, 1.73, 12.06], [-6.81, 1.69, 12.11], [-8.36, 0.27, 12.37], [-6.8, 3.78, 12.37], [-6.81, 5.86, 12.63], [-9.84, 5.82, 12.67], [-8.33, 3.67, 13.82], [-11.36, 3.61, 13.85], [-9.8, 2.2, 14.11], [-11.37, 5.7, 14.1], [-11.35, 0.78, 14.34], [-8.32, 0.75, 14.48], [-9.86, 5.61, 15.6], [-6.83, 5.58, 15.59], [-8.35, 4.16, 15.89], [-6.79, 0.63, 15.99], [-6.84, 2.71, 16.21], [-9.86, 2.73, 16.13], [-8.31, 0.47, 17.5], [-11.36, 0.51, 17.23], [-9.9, 6.08, 17.69], [-11.38, 2.6, 17.63], [-11.5, 4.67, 17.87], [-8.4, 4.69, 17.96], [-9.64, 2.47, 18.8], [-10.09, 3.94, 31.45], [-6.67, 6.54, 30.72], [-7.98, 2.11, 30.71], [-9.56, 6.68, 30.72], [-6.05, 3.94, 30.17], [-5.6, 1.28, 29.49], [-10.03, 2.16, 29.49], [-8.58, 4.88, 29.49], [-8.07, 0.44, 28.64], [-4.54, 3.07, 28.04], [-6.06, 5.68, 28.04], [-7.55, 3.07, 28.04], [-10.09, 3.94, 27.36], [-9.61, 1.31, 26.63], [-8.07, 5.68, 26.63], [-6.54, 1.33, 26.63], [-6.05, 3.94, 25.92], [-8.58, 3.07, 25.21], [-10.1, 5.69, 25.21], [-5.55, 6.57, 25.21], [-8.07, 0.45, 24.5], [-7.57, 4.83, 23.79], [-6.05, 2.2, 23.79], [-4.54, 4.85, 23.79], [-10.09, 3.97, 23.12], [-6.57, 6.62, 22.36], [-8.1, 2.22, 22.38], [-9.55, 6.5, 22.35], [-6.16, 3.97, 21.7], [-5.46, 1.36, 20.96], [-10.29, 2.16, 21.17], [-8.6, 4.6, 20.88], [-8.1, 0.6, 20.29], [-4.44, 3.55, 19.84], [-6.45, 5.74, 19.57], [-6.92, 2.72, 19.17], [-4.03, 0.43, 31.45], [-0.6, 3.03, 30.72], [-1.92, 5.62, 30.71], [-3.5, 3.17, 30.72], [-12.11, 0.44, 30.17], [-11.67, 4.78, 29.49], [-3.97, 5.66, 29.49], [-2.51, 1.38, 29.49], [-2.01, 3.94, 28.64], [-10.61, 6.58, 28.04], [-12.12, 2.18, 28.04], [-1.49, 6.57, 28.04], [-4.03, 0.44, 27.36], [-3.54, 4.82, 26.63], [-2.0, 2.17, 26.63], [-0.48, 4.84, 26.63], [-12.11, 0.44, 25.92], [-2.51, 6.57, 25.21], [-4.03, 2.19, 25.21], [-11.61, 3.06, 25.21], [-2.01, 3.95, 24.52], [-1.5, 1.33, 23.81], [-12.12, 5.68, 23.8], [-10.6, 1.28, 23.81], [-4.05, 0.46, 23.12], [-0.49, 3.08, 22.39], [-2.03, 5.73, 22.38], [-3.53, 3.08, 22.41], [-12.12, 0.39, 21.7], [-11.51, 4.81, 20.92], [-4.13, 5.79, 20.99], [-2.46, 1.24, 21.05], [-1.92, 4.03, 20.39], [-10.46, 6.73, 19.64], [-0.29, 2.17, 19.43], [-1.15, 6.46, 19.45]], "relaxed_positions_A": [[-5.25, 2.89, 7.17], [-3.91, 1.39, 6.95], [-5.39, 4.93, 7.1], [-5.3, 6.92, 7.5], [-2.47, 0.17, 7.66], [-3.73, 4.92, 8.56], [-0.76, 4.83, 8.69], [-2.27, 3.45, 8.76], [-0.75, 6.94, 8.89], [-0.74, 2.06, 9.07], [-3.76, 2.04, 9.11], [-2.27, 6.78, 10.32], [-5.29, 6.78, 10.37], [-3.77, 5.33, 10.61], [-5.32, 1.85, 10.6], [-5.33, 3.93, 10.87], [-2.29, 3.88, 10.94], [-3.78, 1.73, 12.06], [-0.74, 1.69, 12.11], [-2.3, 0.27, 12.37], [-0.73, 3.78, 12.37], [-0.74, 5.86, 12.63], [-3.78, 5.82, 12.67], [-2.27, 3.6, 13.78], [-5.34, 3.59, 13.85], [-3.78, 2.17, 14.11], [-5.34, 5.7, 14.09], [-5.34, 0.79, 14.46], [-2.3, 0.71, 14.41], [-3.75, 5.55, 15.46], [-0.73, 5.46, 15.56], [-2.31, 4.09, 15.82], [-0.72, 0.61, 15.79], [-0.79, 2.7, 16.23], [-3.81, 2.61, 16.16], [-2.18, 0.2, 17.19], [-5.28, 0.42, 17.44], [-3.79, 5.97, 17.55], [-5.19, 2.45, 17.87], [-5.3, 4.56, 17.58], [-2.37, 4.5, 17.87], [-3.05, 1.93, 18.69], [-11.32, 2.89, 7.17], [-9.98, 1.39, 6.95], [-11.45, 4.93, 7.1], [-11.37, 6.92, 7.5], [-8.53, 0.17, 7.66], [-9.8, 4.92, 8.56], [-6.82, 4.83, 8.69], [-8.33, 3.45, 8.76], [-6.81, 6.94, 8.89], [-6.81, 2.06, 9.07], [-9.82, 2.04, 9.11], [-8.33, 6.78, 10.32], [-11.36, 6.78, 10.37], [-9.84, 5.33, 10.61], [-11.38, 1.85, 10.6], [-11.39, 3.93, 10.87], [-8.35, 3.88, 10.94], [-9.84, 1.73, 12.06], [-6.81, 1.69, 12.11], [-8.36, 0.27, 12.37], [-6.8, 3.78, 12.37], [-6.81, 5.86, 12.63], [-9.84, 5.82, 12.67], [-8.32, 3.64, 13.83], [-11.38, 3.6, 13.85], [-9.81, 2.19, 14.11], [-11.37, 5.69, 14.1], [-11.34, 0.76, 14.36], [-8.33, 0.74, 14.48], [-9.86, 5.58, 15.61], [-6.84, 5.53, 15.57], [-8.36, 4.13, 15.91], [-6.8, 0.58, 16.01], [-6.83, 2.67, 16.18], [-9.86, 2.69, 16.15], [-8.29, 0.45, 17.5], [-11.36, 0.46, 17.24], [-9.89, 6.02, 17.7], [-11.39, 2.55, 17.66], [-11.51, 4.62, 17.89], [-8.39, 4.62, 17.98], [-9.65, 2.45, 18.83], [-10.11, 3.88, 31.52], [-6.68, 6.48, 30.79], [-8.0, 2.06, 30.79], [-9.58, 6.62, 30.79], [-6.06, 3.89, 30.24], [-5.62, 1.22, 29.57], [-10.05, 2.1, 29.57], [-8.59, 4.83, 29.57], [-8.08, 0.38, 28.71], [-4.56, 3.02, 28.11], [-6.07, 5.63, 28.11], [-7.57, 3.01, 28.11], [-10.1, 3.88, 27.43], [-9.62, 1.26, 26.7], [-8.08, 5.62, 26.7], [-6.56, 1.28, 26.7], [-6.07, 3.89, 25.99], [-8.59, 3.01, 25.28], [-10.11, 5.64, 25.28], [-5.56, 6.51, 25.28], [-8.09, 0.39, 24.57], [-7.58, 4.79, 23.88], [-6.06, 2.15, 23.86], [-4.54, 4.79, 23.85], [-10.1, 3.91, 23.18], [-6.58, 6.57, 22.42], [-8.11, 2.17, 22.48], [-9.55, 6.45, 22.4], [-6.17, 3.92, 21.77], [-5.46, 1.32, 20.98], [-10.3, 2.09, 21.22], [-8.61, 4.52, 20.91], [-8.09, 0.58, 20.37], [-4.47, 3.51, 19.88], [-6.5, 5.66, 19.58], [-6.9, 2.57, 19.13], [-4.04, 0.38, 31.52], [-0.62, 2.98, 30.79], [-1.93, 5.56, 30.79], [-3.51, 3.12, 30.79], [-12.12, 0.38, 30.24], [-11.68, 4.73, 29.57], [-3.98, 5.61, 29.57], [-2.53, 1.32, 29.57], [-2.02, 3.89, 28.71], [-10.62, 6.52, 28.11], [-12.14, 2.12, 28.11], [-1.5, 6.52, 28.11], [-4.04, 0.38, 27.43], [-3.56, 4.76, 26.7], [-2.02, 2.12, 26.7], [-0.49, 4.78, 26.7], [-12.13, 0.38, 25.99], [-2.53, 6.51, 25.28], [-4.05, 2.14, 25.28], [-11.62, 3.01, 25.28], [-2.02, 3.89, 24.59], [-1.52, 1.26, 23.88], [-12.13, 5.62, 23.85], [-10.61, 1.23, 23.88], [-4.06, 0.41, 23.17], [-0.51, 3.02, 22.44], [-2.08, 5.66, 22.45], [-3.53, 3.02, 22.48], [-12.13, 0.31, 21.75], [-11.47, 4.73, 20.93], [-4.12, 5.81, 20.97], [-2.48, 1.17, 21.08], [-1.93, 3.97, 20.43], [-10.4, 6.65, 19.67], [-0.3, 2.09, 19.42], [-1.12, 6.42, 19.48]], "largest_force_eV_per_A": 0.04}, "run_times": ["structure search with the learned potential PET-MAD and D3 (156 atoms): 742 s on 16 vCPUs (AMD EPYC).", "r²SCAN+rVV10 relaxation of a slab in our DFT code, 7 runs (72 to 156 atoms): 86 to 830 s each on 16 vCPUs (AMD EPYC, Intel Xeon).", "r²SCAN+rVV10 single point of a slab in our DFT code, 3 runs (156 atoms): 242 to 247 s each on 60 vCPUs (AMD EPYC, Intel Xeon).", "r²SCAN+rVV10 single point of a slab in our DFT code, 4 runs (72 to 84 atoms): 82 to 147 s each on 16 vCPUs (AMD EPYC)."]}